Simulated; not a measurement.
{"formula": "Cs5IF4", "space_group": "C2/m", "property": "relaxed structure and formation energy", "method": {"name": "r²SCAN+rVV10", "program": "dft"}, "notes": ["A learned potential took the relaxation's first steps, and DFT finished it. No distortion of lower symmetry was looked for, except any that an order of spins or orbitals brings, so the crystal may be unstable against one.", "The values with spin–orbit coupling rest on a further run, with no atom moved. All the others leave it out.", "The hull is built from a list of measured and predicted phases of these elements, in the same method. Most of those were relaxed by a learned potential and then loosely by DFT, which in a few left the potential's cell as it was.", "A label such as Cs1 counts that element's sites, in the structure's order.", "The formation energy is relative to bcc Cs, solid I₂ and F₂ molecules.", "Our list of phases has no other structure of this formula, so none was compared.", "The gap of a halide in r²SCAN+rVV10 is typically 25 to 35% too narrow, by our tests.", "With spin–orbit coupling a gap in r²SCAN+rVV10 is usually too narrow, so it needn't be nearer the real one than the gap without."], "structure": {"cell": {"a": 13.311, "b": 4.364, "c": 12.476, "beta": 117.7}, "sites": [["Cs", "2a", 0, 0, 0], ["Cs", "4i", 0.2041, 0, 0.8388], ["Cs", "4i", 0.3814, 0, 0.6668], ["I", "2c", 0, 0, 0.5], ["F", "4i", 0.1879, 0, 0.2357], ["F", "4i", 0.4074, 0, 0.0943]], "relaxed_in": "r²SCAN+rVV10", "before_relaxation": {"source": "a calculated one from the Alexandria database", "space_group": "C2/m", "cell": {"a": 14.304, "b": 4.434, "c": 12.532, "beta": 115.47}, "sites": [["Cs", "2a", 0, 0, 0], ["Cs", "4i", 0.2085, 0, 0.8345], ["Cs", "4i", 0.4004, 0, 0.6775], ["I", "2c", 0, 0, 0.5], ["F", "4i", 0.1757, 0, 0.2295], ["F", "4i", 0.4005, 0, 0.0925]]}}, "values": {"formation_energy_eV_per_atom": -2.635, "energy_above_hull_meV_per_atom": 60, "cohesive_energy_eV_per_atom": 3.52, "band_gap_eV": 3.91, "gap_is_direct": true, "least_direct_gap_eV": 3.91, "density_g_per_cm3": 4.49, "volume_Å3_per_atom": 32.08, "magnetic_order": "none", "formation_energy_with_spin_orbit_eV_per_atom": -2.633, "band_gap_with_spin_orbit_eV": 3.8, "least_direct_gap_with_spin_orbit_eV": 3.8, "dimensions_of_bonding": 3, "is_polar": false, "nearest_neighbours_Å": {"Cs–F": 2.84, "Cs–I": 3.82}, "neighbours": {"Cs1": "6 F (2 at 2.84 and 4 at 3.00 Å) [CsF₆ octahedron, angles 85 to 95°]", "Cs2": "5 F (2 at 2.97, 2 at 2.99 and 1 at 3.08 Å) and 1 I at 3.82 Å [CsF₅I octahedron, angles 82 to 97°]", "Cs3": "3 F (2 at 2.85 and 1 at 3.00 Å), 3 I (2 at 3.83 and 1 at 4.50 Å) and 7 Cs at 3.86 to 4.39 Å", "I": "8 Cs (2 at 3.82, 4 at 3.83 and 2 at 4.50 Å)", "F1": "5 Cs (1 at 2.84, 2 at 2.85 and 2 at 2.99 Å)", "F2": "6 Cs (2 at 2.97, 3 at 3.00 and 1 at 3.08 Å)"}, "lowest_mixture_of_other_formulas": [{"formula": "CsF", "space_group": "Fm-3m", "share_of_atoms": 0.8, "formation_energy_eV_per_atom": -2.919, "structure_is_from": "the Materials Project"}, {"formula": "CsI", "space_group": "Pm-3m", "share_of_atoms": 0.2, "formation_energy_eV_per_atom": -1.802, "structure_is_from": "the Materials Project"}], "energy_above_that_mixture_meV_per_atom": 60}, "notes_on_the_results": {"notes": ["No moments survive from a start with parallel spins.", "The band gap is direct, at Γ. The valence bands are as high at the zone-boundary point k = (1, 0, −0.5), to within 0.01 eV. Here k is in the reciprocal axes of the conventional cell."], "on_the_method": {"known_error": "On compounds with a large volume per atom in our tests, it missed measured formation enthalpies by 0.06 eV per atom and volumes by 1.7% on average. Its competing phases and elements may have used any of our builds. Put on one zero, their energies agreed within 0.13 meV per atom in nine of ten, but about one magnetic run in fifty ended in another state."}}, "run_times": {"relaxation_and_ground_state": ["The learned potential PET-MAD, first guess at the structure, which DFT may not use (10 atoms): 11 s on 4 vCPUs (AMD EPYC).", "r²SCAN+rVV10 single point, 2 runs (10 atoms): 9 s (25 k-points) and 17 s (30 k-points, spin-polarised) on 4 vCPUs (Intel Xeon).", "r²SCAN+rVV10 single point (10 atoms, 135 k-points): 12 s on 16 vCPUs (Intel Xeon).", "r²SCAN+rVV10 relaxation (10 atoms, 30 k-points, 6 steps): 12 s on 16 vCPUs (Intel Xeon).", "r²SCAN+rVV10 single point with band energies (10 atoms, 36 k-points, bands at 74 k-points): 10 s on 16 vCPUs (Intel Xeon).", "r²SCAN+rVV10 single point with band energies (10 atoms, 36 k-points, bands at 21 k-points): 16 s on 4 vCPUs (Intel Xeon).", "r²SCAN+rVV10+SOC single point with band energies, 2 runs (10 atoms, 25 k-points): 7 s (bands at 10 k-points) and 27 s (with a search for the band edges over many further k-points) on 16 vCPUs (Intel Xeon).", "Together these used 22 vCPU-minutes."]}}